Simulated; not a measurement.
{"formula": "SrZrO3", "space_group": "R-3c", "property": "phonon spectrum", "method": {"name": "harmonic phonons by finite displacements in r²SCAN", "program": "Our DFT code for the forces and phonopy 4.13 for the interpolation, with our own scripts for the force constants and sums", "known_error": "In our tests of r²SCAN, 11 of 136 crystals with a measured structure had an imaginary mode, and in 7 crystals whose lowest mode was at 20i to 73i cm⁻¹, VASP's lay within 9 cm⁻¹ of it."}, "notes": ["The force constants are from frozen waves at 8 distinct wavevectors, on a superlattice that is at least 16 Å across.", "The LO–TO splitting is from Born charges and ε∞ found by perturbation theory in our DFT code with r²SCAN.", "The zone's boundary is listed only where a wave doubles the cell.", "The dispersion's lines are in the reciprocal axes of the conventional cell, and run from Γ up to the wave that doubles the primitive cell. A point with * is interpolated, which is least sure for the lowest branches, and can make a real mode imaginary. At ζ = 0 the longitudinal modes have their shift for that direction. A mode with * that lies below the lowest calculated one may be the interpolation's own error.", "A negative frequency is an imaginary one.", "Wavevectors q are in the reciprocal axes of the conventional cell.", "The remaining notes are on the crystal's structure and ground state.", "The gap in r²SCAN is typically 20 to 30% too narrow, by our tests."], "caution": "Some of these results are doubtful; see the notes after them.", "values": {"has_imaginary_modes": true, "most_imaginary_frequency_cm-1": -40, "most_imaginary_at": "Γ", "highest_frequency_cm-1": 801, "optical_frequencies_at_gamma_cm-1": [-40, -40, 33, 85, 124, 124, 166, 166, 194, 194, 211, 235, 235, 258, 285, 324, 324, 326, 364, 408, 408, 490, 519, 519, 554, 554, 801], "frequencies_at_zone_boundary_cm-1": {"q = (0, 1/2, 1)": [56, 57, 89, 90, 113, 121, 123, 128, 145, 158, 182, 193, 194, 243, 248, 268, 271, 302, 319, 333, 360, 384, 435, 455, 481, 493, 506, 559, 731, 774], "q = (1/2, 0, 1/2)": [63, 63, 75, 75, 90, 90, 116, 116, 159, 159, 212, 212, 236, 236, 255, 255, 292, 292, 314, 314, 359, 359, 442, 442, 524, 524, 535, 535, 764, 764], "q = (0, 0, 3/2)": [82, 82, 94, 94, 94, 94, 160, 160, 160, 160, 214, 214, 250, 250, 250, 250, 273, 273, 359, 359, 359, 359, 394, 394, 535, 535, 535, 535, 761, 761]}, "dispersion_cm-1": {"(ζ, 0, 0)": {"ζ = 0": [-40, -40, 0, 0, 0, 33, 85, 124, 143, 166, 166, 194, 204, 211, 235, 258, 285, 301, 324, 326, 364, 408, 408, 424, 490, 519, 554, 554, 722, 801], "ζ = 3/4": [67, 80, 87, 91, 100, 107, 131, 140, 158, 160, 166, 224, 234, 239, 245, 277, 282, 294, 304, 334, 348, 380, 422, 430, 499, 530, 539, 542, 744, 774], "ζ = 3/2": [56, 57, 89, 90, 113, 121, 123, 128, 145, 158, 182, 193, 194, 243, 248, 268, 271, 302, 319, 333, 360, 384, 435, 455, 481, 493, 506, 559, 731, 774]}, "(ζ, ζ, 0)": {"ζ = 0": [-40, -40, 0, 0, 0, 33, 85, 124, 143, 166, 166, 194, 204, 211, 235, 258, 285, 301, 324, 326, 364, 408, 408, 424, 490, 519, 554, 554, 722, 801], "ζ = 1/12*": [-43, 22, 30, 38, 64, 72, 83, 127, 139, 157, 162, 196, 210, 221, 238, 256, 286, 303, 316, 324, 361, 405, 414, 430, 493, 519, 550, 553, 723, 799], "ζ = 1/3*": [56, 65, 78, 94, 96, 106, 126, 140, 151, 164, 176, 203, 216, 237, 257, 270, 282, 308, 320, 331, 347, 356, 448, 451, 490, 507, 531, 546, 754, 764], "ζ = 1/2": [56, 57, 89, 90, 113, 121, 123, 128, 145, 158, 182, 193, 194, 243, 248, 268, 271, 302, 319, 333, 360, 384, 435, 455, 481, 493, 506, 559, 731, 774]}, "(0, 0, ζ)": {"ζ = 0": [-40, -40, 0, 0, 0, 85, 124, 124, 127, 166, 166, 194, 194, 235, 235, 258, 285, 324, 324, 326, 355, 364, 408, 408, 519, 519, 554, 554, 710, 801], "ζ = 3/4*": [42, 42, 76, 76, 76, 102, 130, 146, 146, 164, 164, 210, 210, 259, 262, 262, 268, 303, 317, 317, 376, 383, 397, 397, 519, 519, 549, 549, 716, 792], "ζ = 3/2": [82, 82, 94, 94, 94, 94, 160, 160, 160, 160, 214, 214, 250, 250, 250, 250, 273, 273, 359, 359, 359, 359, 394, 394, 535, 535, 535, 535, 761, 761]}}, "density_of_states": {"bin_width_cm-1": 50, "percent_of_modes": [1, 15, 12, 11, 9, 10, 10, 5, 6, 3, 9, 2, 0, 0, 2, 4, 0], "percent_imaginary": 0.3}, "mean_frequency_cm-1": null, "zero_point_energy_meV_per_atom": null, "vibrational_entropy_J_per_K_mol_atoms": null, "isochoric_heat_capacity_J_per_K_mol_atoms": null}, "structure": {"cell": {"a": 5.837, "c": 14.178}, "sites": [["Sr", "6a", 0, 0, 0.25], ["Zr", "6b", 0, 0, 0], ["O", "18e", 0.4324, 0, 0.25]], "relaxed_in": "r²SCAN", "starting_structure": "a calculated one from the Open Quantum Materials Database"}, "ground_state": {"method": "r²SCAN", "program": "our DFT code", "energy_above_hull_meV_per_atom": 7, "magnetic_order": "none"}, "notes_on_the_results": {"notes": ["There are imaginary modes at 1 of the 8 wavevectors that were calculated. The lowest calculated mode is 40i cm⁻¹ at Γ. It has 82% of its kinetic energy on O and 18% on Sr. O moves furthest. So the crystal would distort at 0 K, unless zero-point motion prevents it. Heat can make such a structure stable, which harmonic phonons can't show.", "The optical frequencies at Γ are without the shift of the longitudinal modes, which takes none above the highest.", "The sums over the modes don't count as values, since they need every mode to be real. With every imaginary mode, which is 0.3% of all, taken as a real one of the same size, the sums over the zone give a mean frequency of 295 cm⁻¹, a zero-point energy of 54.8 meV per atom, and at 298 K an entropy of 24.7 and a heat capacity of 20.5 J/(K·mol of atoms). The lowest gap in the spectrum runs from 456 to 481 cm⁻¹.", "The remaining notes are on the crystal's structure and ground state.", "The crystal lies 7 meV per atom above another structure of this formula, a measured one (COD 1528398) in space group Pnma."]}, "run_times": {"this_property": ["Our DFT code, r²SCAN single point, 30 runs: from 7 s (10 atoms, 4×4×4 k-mesh) to 22 s (20 atoms, 32 k-points) on 4 vCPUs (AMD EPYC), summing to 8.9 min.", "Our DFT code, r²SCAN single point, 33 runs (40 atoms, 16 k-points): 11 to 16 s each on 16 vCPUs (AMD EPYC), summing to 7.4 min.", "Our DFT code, r²SCAN DFPT permittivity and Born charges with their ground state (10 atoms, 4×4×4 k-mesh, further k-points of its own for the field's response): 17 s on 4 vCPUs (AMD EPYC).", "phonopy, phonon spectrum and thermal properties from given force constants (10 atoms): 3 s on 4 vCPUs (AMD EPYC).", "phonopy, phonon density of states from given force constants (10 atoms): 2 s on 4 vCPUs (AMD EPYC).", "phonopy, phonon dispersion from given force constants (10 atoms): 2 s on 4 vCPUs (AMD EPYC).", "Together these used 2.6 vCPU-hours."]}}